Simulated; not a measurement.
{"formula": "Y5Si2Sb2", "space_group": "Cmce", "property": "electric field gradients and quadrupole couplings", "method": {"name": "r²SCAN+rVV10", "program": "dft", "known_error": "In our tests on 74 crystals, 83 quadrupole couplings of various elements lay typically 10% from the measured ones, and within 25% four times in five, though small ones can be far off."}, "notes": ["The gradients are for atoms at rest. Vzz is the tensor's principal value of largest size. A coupling is the size of eQVzz/h, for the isotope's tabulated quadrupole moment Q (Stone, IAEA, INDC(NDS)-0833, 2021). A site's number counts its element's sites in the structure's order.", "Spin–orbit coupling is left out, which can move the gradients at and beside Sb. In our tests it moved some heavy elements' by next to nothing, and Bi's in Bi₂Se₃ by over half."], "caution": "Some of these results are doubtful; see the notes after them.", "structure": {"cell": {"a": 15.071, "b": 7.841, "c": 7.862}, "sites": [["Y", "4a", 0, 0, 0], ["Y", "16g", 0.1265, 0.1662, 0.3344], ["Si", "8f", 0, 0.1325, 0.6314], ["Sb", "8d", 0.2053, 0, 0]], "relaxed_in": "r²SCAN+rVV10", "starting_structure": "a calculated one from the Materials Project"}, "values": {"sites": {"Y1": {"Vzz_1e21_V_per_m2": 4.57, "asymmetry": 0.03}, "Y2": {"Vzz_1e21_V_per_m2": -2.59, "asymmetry": 0.82}, "Si": {"Vzz_1e21_V_per_m2": 2.73, "asymmetry": 0.1}, "Sb": {"Vzz_1e21_V_per_m2": -3.12, "asymmetry": 0.85, "Vzz_axis": "along a (towards a neighbouring Y)", "isotope": "121Sb", "quadrupole_coupling_size_MHz": 41.0, "highest_NQR_line_MHz": 11.1}}}, "ground_state": {"method": "r²SCAN+rVV10", "program": "dft", "energy_above_hull_meV_per_atom": 0, "magnetic_order": "none"}, "notes_on_the_results": {"notes": ["By Löwdin's projections, Sb's p orbital along the axis of Vzz holds 1.33 electrons, and the two across it 1.32 each on average. These counts move charge from anions to cations, so they compare only between sites with like neighbours, and to about 0.03 electron. In our tests an imbalance of under 0.2 electron followed the gradient poorly.", "At Y1, Y2 and Si, a coarser mesh of k-points may change the gradient by up to a quarter, or by 0.04 × 10²¹ V/m² where it is small.", "Where the asymmetry is near 1, Vzz's sign and axis say little."]}, "run_times": {"this_property": ["r²SCAN+rVV10 single point with electric field gradients, 2 runs (18 atoms): 16 s (200 k-points) and 30 s (448 k-points) on 16 vCPUs (AMD EPYC).", "r²SCAN+rVV10 single point (18 atoms, 200 k-points): 24 s on 16 vCPUs (AMD EPYC).", "Together these used 19 vCPU-minutes."]}}